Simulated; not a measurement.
{"formula": "HfTi3O8", "space_group": "P-1", "property": "band gap under pressure", "method": {"name": "r²SCAN, from cells of slightly less and more volume with the shape and atoms relaxed, at 0 K", "program": "dft", "known_error": "In our tests of r²SCAN on nine mostly stiff crystals without moments, the gap's dE/d ln V was on average 1.0 eV from the measured one and its dE/dP 7 meV per GPa, though a soft crystal's error per GPa can be many times that."}, "notes": ["The slopes leave out spin–orbit coupling, which can change them.", "The remaining notes are on the crystal's structure and ground state.", "The gap in r²SCAN is typically 20 to 30% too narrow, by our tests."], "structure": {"cell": {"a": 4.891, "b": 5.16, "c": 9.853, "alpha": 91.16, "beta": 90.99, "gamma": 99.23}, "sites": [["Hf", "2i", 0.2148, 0.2923, 0.228], ["Ti", "2i", 0.2172, 0.2761, 0.7245], ["Ti", "2i", 0.2349, 0.7904, 0.5234], ["Ti", "2i", 0.2372, 0.7901, 0.0265], ["O", "2i", 0.0377, 0.0412, 0.3764], ["O", "2i", 0.0461, 0.0427, 0.8702], ["O", "2i", 0.0598, 0.5562, 0.3781], ["O", "2i", 0.0687, 0.5327, 0.881], ["O", "2i", 0.4231, 0.6312, 0.6524], ["O", "2i", 0.4411, 0.1368, 0.5934], ["O", "2i", 0.4409, 0.6567, 0.1605], ["O", "2i", 0.4441, 0.1448, 0.0863]], "relaxed_in": "r²SCAN", "starting_structure": "an ordered model of a disordered alloy, made by putting other elements into a structure from the Materials Project or the Crystallography Open Database and relaxing it with the learned potential PET-OMat"}, "values": {"gap_slope_with_pressure_meV_per_GPa": null, "gap_slope_with_log_volume_eV": null, "least_direct_gap_slope_with_log_volume_eV": null, "hydrostatic_bulk_modulus_GPa": null}, "ground_state": {"method": "r²SCAN", "program": "dft", "energy_above_hull_meV_per_atom": 50, "band_gap_eV": 2.87, "band_gap_with_spin_orbit_eV": 2.87, "magnetic_order": "none"}, "notes_on_the_results": {"notes": ["Under pressure the stress doesn't follow the strain smoothly, as happens near a transition, so the numbers that follow may be far off, and don't count as results. With 2% less and more volume (steps of 0.02 in ln V), and the shape and atoms relaxed, the pressure changes by +3.18 and −1.53 GPa, which is a bulk modulus of 118 GPa. Each 1% of volume changes a by 0.36%, b by 0.69% and c by −0.07%, and the angles too. The r²SCAN gap changes by −55 meV when squeezed and by +88 meV when stretched. Those make no single slope. The squeezed side alone gives a dE/d ln V of 2.74 eV and the stretched side 4.40, and neither counts as a result. The least direct gap changes by −115 meV when squeezed and by +17 meV when stretched. Those make no single slope. The squeezed side alone gives a dE/d ln V of 5.75 eV and the stretched side 0.86, and neither counts as a result."]}, "run_times": {"this_property": ["r²SCAN relaxation in a fixed cell, 11 runs (24 atoms, 160 k-points): from 34 s (4 steps) to 58 s (6 steps) on 16 vCPUs (AMD EPYC), summing to 8.8 min.", "r²SCAN single point with band energies, 3 runs (24 atoms, 40 k-points, bands at 61 k-points): 10 to 11 s each on 16 vCPUs (AMD EPYC), summing to 31 s.", "Together these used 2.5 vCPU-hours."]}}